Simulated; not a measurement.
{"title": "The resistivity that Al3Sc's own point defects add", "method": "Plane-wave PAW DFT, at 570 eV with a Fermi–Dirac smearing of 0.1 eV. In a small cell of 64 sites, r²SCAN relaxed each defect from one or more shaken starts with no symmetry, and the lowest end was searched for lower electronic and magnetic states in each functional but LAK, which is run without spin, and only where r²SCAN finds no moment. A moment that gains under 0.01 eV is dropped. That form, and up to two within 0.2 eV of it, were then relaxed with their symmetry held in a large cell of 216 sites at the crystal's own lattice, which chose between them. The resistivity is that of a lone defect in the infinite metal, to all orders in the large cell's self-consistent potential (on 4×4×4 k-points), and is averaged over its equivalent sites and orientations. One at.% is one defect for each 100 of the crystal's atoms. For each self-interstitial (Al and Sc), one further start was the lowest form of our separate search, in which a learned potential proposed forms and DFT relaxed them. Its end was ranked in the large cell too, and is taken if it's lower by about 0.02 eV or more. PBEsol, RPBE and LAK take the same structure, scaled to their own volume of the crystal. It's the cold, dilute limit, with no phonons, clusters or Kondo effect, and with no spin–orbit coupling unless that is named.", "our tests": "In our r²SCAN tests on about ten symmetric defects in six good metals, a denser mesh or a smearing of 0.04 eV changed the resistivity by at most 2%, and a cell of half the size by at most 4% (or 5% for one very weak scatterer). On 28 impurities' places, about twice as many fresh starts of the same kinds found nothing lower by more than about 0.01 eV, but other kinds of start often did. The functionals' spread is no bound on the error.", "lab check": "This method passed its lab check on elemental metals. The main method differed from the measured residual resistivities of 67 solutes and vacancies, in 12 elemental metals, by 30% on average, where our limit for passing is 35%. The 6 vacancies were off by a factor of 1.6 on average (5 too high), and the 12 solutes in cobalt by a factor of 1.6 on average (11 too low). The worst was a magnetic solute, too low by a factor of 4.9 in r²SCAN, but within a quarter in three other functionals. The main method differed from 6 less certain values, among them Ru's only two, by a factor of 2.3 on average. We found no measurement for Rh, Ir or a compound.", "host": {"formula": "Al3Sc", "structure": "L12", "space group": "Pm-3m (221)", "a, b and c in r²SCAN, Å": [4.087, 4.087, 4.087]}, "defects": [{"defect": "Sc as an extra atom that has pushed Al off its site", "the added resistivity in the dilute limit, in µΩ·cm per at.%, as a mean over directions": {"r²SCAN": 26.8, "PBEsol": 26.9, "RPBE": 26.3, "LAK": 26.9}, "the methods' range, as % of their mean": 2, "that resistivity from the small cell, in r²SCAN": {"relaxed": 27.1}, "the relaxed defect, in r²SCAN": {"nearest atoms' distances from it, Å (and those of their sites in the perfect crystal)": ["1 Al at 2.81 (0.10)", "4 Al at 2.96 (2.82)", "4 Al at 2.96 (2.96)", "4 Sc at 3.01 (2.89)"], "largest move of a host atom, Å": 2.91, "swelling of the crystal at a fixed number of sites, Å³, from the stress": 37.8}, "search": {"starts": 6, "of which ended in this form": 1, "next lowest ends, in r²SCAN": [{"eV higher, in the large cell": 0.19, "nearest atoms": {"Al": 6}, "shortest distance, Å": 2.59}, {"eV higher, in the small cell": 2.61, "nearest atoms": {"Sc": 1, "Al": 3}, "shortest distance, Å": 2.02}]}, "doubts": ["Some of these results are doubtful; see the notes after them."], "notes_on_the_results": {"doubts": ["A host atom has moved 2.91 Å from its site, so the method is less reliable for it.", "Its r²SCAN energy of formation is about 0.3 eV lower than in the small cell, and so may not have converged."]}}, {"defect": "Al between the sites", "the added resistivity in the dilute limit, in µΩ·cm per at.%, as a mean over directions": {"r²SCAN": 9.68, "PBEsol": 9.1, "RPBE": 10.1, "LAK": 10.3}, "the methods' range, as % of their mean": 12, "that resistivity from the small cell, in r²SCAN": {"relaxed": 9.52}, "the relaxed defect, in r²SCAN": {"nearest atoms' distances from it, Å (and those of their sites in the perfect crystal)": ["6 Al at 2.53 (2.04)"], "largest move of a host atom, Å": 0.48, "swelling of the crystal at a fixed number of sites, Å³, from the stress": 26.7}, "search": {"starts": 5, "of which ended in this form": 3, "next lowest ends, in r²SCAN": [{"eV higher, in the small cell": 3.07, "nearest atoms": {"Al": 4, "Sc": 2}, "shortest distance, Å": 2.29}]}}, {"defect": "a vacancy on the Sc site", "the added resistivity in the dilute limit, in µΩ·cm per at.%, as a mean over directions": {"r²SCAN": 13.2, "PBEsol": 13.4, "RPBE": 12.7, "LAK": 13.0}, "the methods' range, as % of their mean": 5, "that resistivity from the small cell, in r²SCAN": {"relaxed": 13.3, "with the host's atoms left on their sites": 14.3}, "the relaxed defect, in r²SCAN": {"nearest atoms' distances from the empty site, Å (and those of their sites in the perfect crystal)": ["12 Al at 2.82 (2.89)"], "largest move of a host atom, Å": 0.07, "swelling of the crystal at a fixed number of sites, Å³, from the stress": -6.4}, "search": {"starts": 1}}, {"defect": "a vacancy on the Al site", "the added resistivity in the dilute limit, in µΩ·cm per at.%, as a mean over directions": {"r²SCAN": 11.2, "PBEsol": 10.9, "RPBE": 10.6, "LAK": 11.3}, "the methods' range, as % of their mean": 6, "that resistivity from the small cell, in r²SCAN": {"relaxed": 11.4, "with the host's atoms left on their sites": 12.6}, "the relaxed defect, in r²SCAN": {"nearest atoms' distances from the empty site, Å (and those of their sites in the perfect crystal)": ["8 Al at 2.86 (2.89)", "4 Sc at 2.90 (2.89)"], "largest move of a host atom, Å": 0.03, "swelling of the crystal at a fixed number of sites, Å³, from the stress": -0.9}, "search": {"starts": 1}}, {"defect": "Sc on the Al site", "the added resistivity in the dilute limit, in µΩ·cm per at.%, as a mean over directions": {"r²SCAN": 14.7, "PBEsol": 16.2, "RPBE": 15.5, "LAK": 13.9}, "the methods' range, as % of their mean": 15, "that resistivity from the small cell, in r²SCAN": {"relaxed": 14.9, "with the host's atoms left on their sites": 16.0}, "the relaxed defect, in r²SCAN": {"nearest atoms' distances from it, Å (and those of their sites in the perfect crystal)": ["8 Al at 2.91 (2.89)", "4 Sc at 2.97 (2.89)"], "largest move of a host atom, Å": 0.08, "swelling of the crystal at a fixed number of sites, Å³, from the stress": 12.1, "Bader charge, e": 1.22, "host atoms' median Bader charges, e": {"Sc": 1.26, "Al": -0.42}}, "search": {"starts": 1}}, {"defect": "Al on the Sc site", "the added resistivity in the dilute limit, in µΩ·cm per at.%, as a mean over directions": {"r²SCAN": 12.6, "PBEsol": 12.1, "RPBE": 11.2, "LAK": 12.6}, "the methods' range, as % of their mean": 12, "that resistivity from the small cell, in r²SCAN": {"relaxed": 12.5, "with the host's atoms left on their sites": 12.2}, "the relaxed defect, in r²SCAN": {"nearest atoms' distances from it, Å (and those of their sites in the perfect crystal)": ["12 Al at 2.84 (2.89)"], "largest move of a host atom, Å": 0.05, "swelling of the crystal at a fixed number of sites, Å³, from the stress": -0.8, "Bader charge, e": 0.2, "host atoms' median Bader charges, e": {"Sc": 1.26, "Al": -0.42}}, "search": {"starts": 1}}], "off its composition": {"about": "The host's chemical potentials are those of dilute vacancies and antisites (and of any self-interstitials that were calculated) at a low temperature. An excess is held by the commonest of them, as long as that has under 2% of its sites at 400 °C. Near that limit, or near a switch, several defects share it. In our tests the given value was then up to 45% off at that limit, and up to severalfold or more at a switch. No second phase is allowed for, so a real compound may not get that far off its composition.", "energies of formation at the exact composition, eV": {"Sc as an extra atom that has pushed Al off its site": {"r²SCAN": 4.56, "PBEsol": 4.54, "RPBE": 4.06}, "Al between the sites": {"r²SCAN": 3.18, "PBEsol": 3.3, "RPBE": 2.91}, "a vacancy on the Sc site": {"r²SCAN": 1.24, "PBEsol": 1.27, "RPBE": 1.06}, "a vacancy on the Al site": {"r²SCAN": 1.24, "PBEsol": 1.27, "RPBE": 1.06}, "Sc on the Al site": {"r²SCAN": 1.8, "PBEsol": 1.7, "RPBE": 1.55}, "Al on the Sc site": {"r²SCAN": 1.82, "PBEsol": 1.68, "RPBE": 1.53}}, "an excess of Al": {"is held by": {"r²SCAN": "a vacancy on the Sc site", "PBEsol": "a vacancy on the Sc site", "RPBE": "a vacancy on the Sc site"}, "added resistivity in the dilute limit, µΩ·cm for each at.% more Al": {"r²SCAN": 17.6, "PBEsol": 17.9, "RPBE": 16.9}}, "the switch for Sc": "As the excess grows another defect takes it over, unless a second phase forms first. In equilibrium at 400 °C, with no vibrations, the fraction of their sites that each has at that switch is about 1e-08 in r²SCAN, 3e-09 in PBEsol and 2e-07 in RPBE.", "an excess of Sc, below the switch": {"is held by": {"r²SCAN": "a vacancy on the Al site", "PBEsol": "a vacancy on the Al site", "RPBE": "a vacancy on the Al site"}, "added resistivity in the dilute limit, µΩ·cm for each at.% more Sc": {"r²SCAN": 44.8, "PBEsol": 43.6, "RPBE": 42.4}}, "an excess of Sc, above the switch": {"is held by": {"r²SCAN": "Sc on the Al site", "PBEsol": "Sc on the Al site", "RPBE": "Sc on the Al site"}, "added resistivity in the dilute limit, µΩ·cm for each at.% more Sc": {"r²SCAN": 14.7, "PBEsol": 16.2, "RPBE": 15.5}}}, "series": ["The resistivity of compounds for wiring that are off their composition", "The resistivity of self-interstitials in conductors for wiring", "The resistivity of vacancies in conductors for wiring", "The resistivity of antisites in conductors for wiring"], "structures, in r²SCAN": {"crystal": {"primitive vectors, Å": [[4.0871, 0.0, 0.0], [0.0, 4.0871, 0.0], [0.0, 0.0, 4.0871]], "atoms, Å": ["Sc 0 0 0", "Al 0 2.0435 2.0435", "Al 2.0435 0 2.0435", "Al 2.0435 2.0435 0"], "supercell, in primitive vectors": [[3, 0, 3], [0, 3, 3], [-3, 0, 3]]}, "Sc as an extra atom that has pushed Al off its site": {"place in the crystal, Å": [2.044, 2.044, -0.096], "nearest atoms, from there": ["Sc 0 0 0", "Al 0 0 -2.81", "Al 2.033 0 2.147", "Al -2.033 0 2.147", "Al 0 -2.033 2.147", "Al 0 2.033 2.147", "Al 2.334 0 -1.827", "Al -2.334 0 -1.827", "Al 0 -2.334 -1.827", "Al 0 2.334 -1.827", "Sc 2.127 -2.127 0.136", "Sc 2.127 2.127 0.136", "Sc -2.127 -2.127 0.136", "Sc -2.127 2.127 0.136", "Al 4.123 0 0.172", "Al 0 4.123 0.172", "Al 0 -4.123 0.172", "Al -4.123 0 0.172", "Al 0 0 4.194", "Sc 1.958 -1.958 -4.003", "Sc -1.958 -1.958 -4.003", "Sc -1.958 1.958 -4.003", "Sc 1.958 1.958 -4.003"]}, "Al between the sites": {"place in the crystal, Å": [2.044, 2.044, 2.044], "nearest atoms, from there": ["Al 0 0 0", "Al 2.528 0 0", "Al -2.528 0 0", "Al 0 -2.528 0", "Al 0 0 -2.528", "Al 0 0 2.528", "Al 0 2.528 0", "Sc 2.009 -2.009 -2.009", "Sc 2.009 2.009 -2.009", "Sc 2.009 2.009 2.009", "Sc -2.009 -2.009 -2.009", "Sc -2.009 -2.009 2.009", "Sc -2.009 2.009 2.009", "Sc -2.009 2.009 -2.009", "Sc 2.009 -2.009 2.009"]}, "a vacancy on the Sc site": {"place in the crystal, Å": [0.0, 0.0, 0.0], "nearest atoms, from there": ["Al -1.992 -1.992 0", "Al 0 1.992 1.992", "Al 1.992 0 1.992", "Al 1.992 1.992 0", "Al 0 1.992 -1.992", "Al 1.992 0 -1.992", "Al 0 -1.992 -1.992", "Al 0 -1.992 1.992", "Al 1.992 -1.992 0", "Al -1.992 0 -1.992", "Al -1.992 0 1.992", "Al -1.992 1.992 0", "Sc 4.093 0 0", "Sc 0 0 4.093", "Sc 0 0 -4.093", "Sc 0 4.093 0", "Sc 0 -4.093 0", "Sc -4.093 0 0"]}, "a vacancy on the Al site": {"place in the crystal, Å": [0.0, 2.044, 2.044], "nearest atoms, from there": ["Al -2.031 0 2.017", "Al 2.031 -2.017 0", "Al 2.031 0 -2.017", "Al 2.031 0 2.017", "Al 2.031 2.017 0", "Al -2.031 -2.017 0", "Al -2.031 0 -2.017", "Al -2.031 2.017 0", "Sc 0 -2.049 -2.049", "Sc 0 -2.049 2.049", "Sc 0 2.049 2.049", "Sc 0 2.049 -2.049", "Al 0 0 4.052", "Al 0 0 -4.052", "Al 0 4.052 0", "Al 0 -4.052 0", "Al 4.115 0 0", "Al -4.115 0 0"]}, "Sc on the Al site": {"place in the crystal, Å": [0.0, 2.044, 2.044], "nearest atoms, from there": ["Sc 0 0 0", "Al -2.047 0 2.065", "Al 2.047 -2.065 0", "Al 2.047 0 -2.065", "Al 2.047 0 2.065", "Al 2.047 2.065 0", "Al -2.047 -2.065 0", "Al -2.047 0 -2.065", "Al -2.047 2.065 0", "Sc 0 -2.103 -2.103", "Sc 0 -2.103 2.103", "Sc 0 2.103 2.103", "Sc 0 2.103 -2.103", "Al 4.077 0 0", "Al -4.077 0 0", "Al 0 0 4.082", "Al 0 0 -4.082", "Al 0 4.082 0", "Al 0 -4.082 0"]}, "Al on the Sc site": {"place in the crystal, Å": [0.0, 0.0, 0.0], "nearest atoms, from there": ["Al 0 0 0", "Al -2.011 -2.011 0", "Al 0 2.011 2.011", "Al 2.011 0 2.011", "Al 2.011 2.011 0", "Al 0 2.011 -2.011", "Al 2.011 0 -2.011", "Al 0 -2.011 -2.011", "Al 0 -2.011 2.011", "Al 2.011 -2.011 0", "Al -2.011 0 -2.011", "Al -2.011 0 2.011", "Al -2.011 2.011 0", "Sc 4.112 0 0", "Sc 0 0 4.112", "Sc 0 0 -4.112", "Sc 0 4.112 0", "Sc 0 -4.112 0", "Sc -4.112 0 0"]}}, "run_times": ["r²SCAN relaxation of the perfect crystal (4 atoms): 6 s on 8 vCPUs (AMD EPYC).", "r²SCAN relaxations from several starts, without symmetry, in the DFT code, 8 runs (63 to 65 atoms): 170 to 748 s each on 16 vCPUs (AMD EPYC, Intel Xeon).", "r²SCAN relaxation, 7 runs (215 to 217 atoms): 46 to 430 s each on 16 vCPUs (AMD EPYC, Intel Xeon).", "r²SCAN search for lower electronic states in the DFT code, 6 runs (63 to 65 atoms): 107 to 426 s each on 16 vCPUs (AMD EPYC, Intel Xeon).", "PBEsol stresses of the perfect crystal, for its volume, in the DFT code (4 atoms): 9 s on 8 vCPUs (AMD EPYC).", "PBEsol search for lower electronic states in the DFT code, 6 runs (63 to 65 atoms): 37 to 592 s each on 16 vCPUs (AMD EPYC, Intel Xeon).", "RPBE stresses of the perfect crystal, for its volume, in the DFT code (4 atoms): 8 s on 8 vCPUs (AMD EPYC).", "RPBE search for lower electronic states in the DFT code, 6 runs (63 to 65 atoms): 36 to 138 s each on 16 vCPUs (AMD EPYC, Intel Xeon).", "r²SCAN residual resistivity in the DFT code, 16 runs (63 to 217 atoms): 24 to 392 s each on 16 vCPUs (AMD EPYC).", "PBEsol residual resistivity in the DFT code, 6 runs (215 to 217 atoms): 129 to 302 s each on 16 vCPUs (AMD EPYC).", "RPBE residual resistivity in the DFT code, 6 runs (215 to 217 atoms): 128 to 499 s each on 16 vCPUs (AMD EPYC, Intel Xeon).", "LAK stresses of the perfect crystal, for its volume, in the DFT code (4 atoms): 9 s on 8 vCPUs (AMD EPYC).", "LAK residual resistivity in the DFT code, 6 runs (215 to 217 atoms): 188 to 330 s each on 16 vCPUs (AMD EPYC).", "r²SCAN single point on the perfect supercell in the DFT code, 2 runs (64 to 216 atoms): 6 to 18 s each on 16 vCPUs (AMD EPYC).", "PBEsol single point on the perfect supercell in the DFT code (216 atoms): 18 s on 16 vCPUs (AMD EPYC).", "RPBE single point on the perfect supercell in the DFT code (216 atoms): 18 s on 16 vCPUs (AMD EPYC).", "r²SCAN stresses of the perfect crystal, for its volume, in the DFT code (4 atoms): 10 s on 8 vCPUs (AMD EPYC)."]}